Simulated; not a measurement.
{"formula": "SrSe", "space_group": "R3m", "property": "Bader charges", "method": {"name": "r²SCAN+rVV10, with Bader's analysis of the density", "program": "our DFT code", "known_error": "In our tests on over 100 crystals, our DFT code's and VASP's mean charges of an element differed by 0.01 e in the median, and by about 0.3 e at most, in perchlorates, where our DFT code's match a calculation with all the electrons."}, "notes": ["A Bader charge is not an oxidation state: in a salt it's usually smaller, and in an alloy it also counts how the atoms share the space.", "Our own script averages the atoms' charges, and gives any maximum of the density on a bond between two like atoms of a non-metal or metalloid to those atoms.", "The remaining notes are on the crystal's structure and ground state.", "The gap in r²SCAN+rVV10 is typically 20 to 30% too narrow, by our tests."], "structure": {"cell": {"a": 4.324, "c": 22.713}, "sites": [["Sr", "3a", 0, 0, 0], ["Sr", "3a", 0, 0, 0.1693], ["Se", "3a", 0, 0, 0.4165], ["Se", "3a", 0, 0, 0.5859]], "relaxed_in": "r²SCAN+rVV10", "starting_structure": "a calculated one from the Alexandria database"}, "values": {"mean_charges_e": {"Sr": 1.5, "Se": -1.5}, "mean_basin_volumes_Å3": {"Sr": 20.0, "Se": 41.3}}, "ground_state": {"method": "r²SCAN+rVV10", "program": "our DFT code", "energy_above_hull_meV_per_atom": 101, "magnetic_order": "none"}, "notes_on_the_results": {"notes": ["The remaining notes are on the crystal's structure and ground state.", "The crystal lies 101 meV per atom above another structure of this formula, a measured one (COD 9008729) in space group Fm-3m."]}, "run_times": {"this_property": ["Our DFT code, r²SCAN+rVV10 single point with Bader charges (4 atoms, 392 k-points): 16 s on 4 vCPUs (Intel Xeon)."]}}